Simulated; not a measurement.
{"formula": "CsAgPdCl6", "space_group": "P312", "property": "refractive index and optical absorption", "method": {"name": "r²SCAN+rVV10 by independent particles, moved to HSE06's gap, without excitons, local fields, phonons or spin–orbit coupling", "program": "dft", "known_error": "In our tests on 54 crystals with direct gaps over 1.2 eV, it missed the refractive index measured below the gap by 3% on average, while Abbe numbers were about a quarter too high, and absorption near the edge was often only half the measured."}, "notes": ["The onsets share the error of HSE06's gap. We have no test on such crystals, and in our tests on nine compounds of Pd, Pt or Ir without moments, none an oxide, fluoride or chloride, HSE06 missed the measured gap by 0.3 eV on average, either way.", "Coordinates of k are in the reciprocal axes of the conventional cell.", "The remaining notes are on the crystal's structure and ground state.", "r²SCAN+rVV10 puts Cu's and Ag's filled d levels too high, so such a compound's gap is typically 1 to 2 eV too narrow, and can close."], "caution": "Some of these results are doubtful; see the notes after them.", "structure": {"cell": {"a": 6.677, "c": 7.408}, "sites": [["Cs", "1a", 0, 0, 0], ["Ag", "1d", "1/3", "2/3", 0.5], ["Pd", "1f", "2/3", "1/3", 0.5], ["Cl", "6l", 0.3884, 0.0423, 0.682]], "relaxed_in": "r²SCAN+rVV10", "starting_structure": "a calculated one from the Alexandria database"}, "values": {"refractive_index_at_long_wavelengths": 2.02, "electronic_permittivity": 4.07, "refractive_index_at_589_nm": 1.14, "refractive_index_at_589_nm_by_polarisation": {"across c": 0.79, "along c": 1.85}, "birefringence_at_long_wavelengths": 0.158, "birefringence_at_589_nm": 1.053, "abbe_number": null, "onset_of_direct_absorption_at_1_per_μm_eV": 1.79, "onset_above_band_gap_eV": 0.06, "onset_of_direct_absorption_at_10_per_μm_eV": 1.85, "direct_absorption_at_589_nm_per_μm": 2.1, "efficiency_of_an_ideal_solar_cell_0.5_μm_thick_by_direct_absorption_percent": 15.0}, "ground_state": {"method": "r²SCAN+rVV10", "program": "dft", "energy_above_hull_meV_per_atom": 93, "magnetic_order": "none"}, "notes_on_the_results": {"notes": ["Every transition is moved up by 1.00 eV, which makes the least direct gap 1.78 eV, as in HSE06. The band gap in HSE06 is 1.73 eV, and without phonons nothing is absorbed between the two.", "The transition across r²SCAN+rVV10's least direct gap, at a point near k = (0.34, 0.32, 0.04), is weak: its Kane energy 2|p|²/m is 0.01 eV, as a mean over polarisations (0.02 across c and 0.00 along c). No transition at that point up to 3.0 eV higher has a mean Kane energy of 1 eV. But absorption is strong just above that gap, so the transition across the least direct gap doesn't describe the edge.", "The polarisations' onsets lie close together: their spread, from where one reaches 1 per μm to where all do, is 0.03 eV.", "Up to 9 eV, the mean ε₂, smoothed by 0.1 eV, has 6 peaks, of which the lowest in energy and the most prominent are 4.1 at 1.9 eV, 7.7 at 3.9 eV, 2.6 at 4.5 eV and 8.4 at 5.5 eV.", "Light of 589 nm lies above the direct gap, so the index there is the real part of a complex one, which we haven't tested and which can change fast with the wavelength. The mean index doesn't rise from 656 nm to 486, where it is 3.06 and 2.04, so it has no Abbe number.", "The mean indices, the absorption, its onsets and the efficiency are from n and k averaged over the three principal polarisations, whose permittivities are the eigenvalues of the complex tensor. The electronic permittivity is the mean of those eigenvalues in the static limit, and so needn't be the mean index squared. At 589 nm the three polarisations have indices of 0.79, 0.79 and 1.85, and coefficients 4πk/λ of 3.1, 3.1 and 0.08 per μm. Where the polarisations differ much, a real film or powder can be far from their mean, depending on its grains' size and orientation.", "Sunlight (AM1.5G) offers 21.6 mA/cm² above the band gap of 1.73 eV, of which a film 500 nm thick on a mirror, with no reflection at its front, absorbs 11.5. With only the radiative loss of a perfect absorber with that gap, a film's efficiency would be 15.0%. That is as uncertain as the absorption near the edge.", "At photon energies where a polarisation has a negative ε₁ and an ε₂ under 0.05, it reflects light and hardly absorbs it, so its k counts as zero in the absorption, the onsets and the efficiency.", "The shift exceeds the gap that it corrects, so the strength of the absorption near the edge is uncertain."]}, "run_times": {"this_property": ["HSE06 single point with band energies (9 atoms, 4×4×4 k-mesh, bands at 4 k-points): 44 s on 16 vCPUs (Intel Xeon).", "r²SCAN+rVV10 single point with independent-particle optics (9 atoms, 150 k-points, 75-point k-mesh for the optics, 99 bands, k·p interpolation between the k-points): 74 s on 4 vCPUs (Intel Xeon).", "r²SCAN+rVV10 single point with independent-particle optics (9 atoms, 150 k-points, 1 k-point for the optics, 21 empty bands): 67 s on 4 vCPUs (Intel Xeon).", "Together these used 21 vCPU-minutes."]}}